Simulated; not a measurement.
{"formula": "V12MnSi3", "space_group": "Pmmm", "property": "electric field gradients and quadrupole couplings", "method": {"name": "r²SCAN", "program": "dft", "known_error": "In our tests on 74 crystals, none a known magnet or with a U, 83 quadrupole couplings lay typically 10% from the measured ones, but small ones can be far off, and in four salts with nearly degenerate d orbitals Fe's Mössbauer splittings were mostly 1.6 to 3 times too large."}, "notes": ["The gradients are for atoms at rest. Vzz is the tensor's principal value of largest size. A coupling is the size of eQVzz/h, for the isotope's tabulated quadrupole moment Q (Stone, IAEA, INDC(NDS)-0833, 2021). A site's number counts its element's sites in the structure's order.", "The gradients are those of the magnetic state, whose order, uneven filling of the orbitals or slight distortion can give a site a gradient or an asymmetry that the structure's symmetry forbids. Where it makes a site's atoms differ, the largest is given. An NQR line leaves out the hyperfine field of that order, which would split it.", "The remaining notes are on the crystal's structure and ground state.", "r²SCAN can give a metal moments that are too large, or that the real one lacks, and can choose the wrong order."], "caution": "Some of these results are doubtful; see the notes after them.", "structure": {"cell": {"a": 4.675, "b": 4.669, "c": 9.362}, "sites": [["V", "2m", 0, 0.2524, 0], ["V", "2n", 0, 0.2471, 0.5], ["V", "2s", 0.5, 0, 0.1202], ["V", "2s", 0.5, 0, 0.3711], ["V", "4x", 0.2541, 0.5, 0.2485], ["Mn", "1f", 0.5, 0.5, 0], ["Si", "1h", 0.5, 0.5, 0.5], ["Si", "2q", 0, 0, 0.2512]], "relaxed_in": "r²SCAN", "starting_structure": "a calculated one from the Alexandria database"}, "values": {"sites": {"V1": {"Vzz_1e21_V_per_m2": -3.18, "asymmetry": 0.61, "Vzz_axis": "along a", "isotope": "51V", "quadrupole_coupling_size_MHz": 4.0, "highest_NQR_line_MHz": 0.823}, "V2": {"Vzz_1e21_V_per_m2": 3.75, "asymmetry": 0.05, "Vzz_axis": "along b (towards a neighbouring V)", "isotope": "51V", "quadrupole_coupling_size_MHz": 4.72, "highest_NQR_line_MHz": 1.01}, "V3": {"Vzz_1e21_V_per_m2": 5.07, "asymmetry": 0.69, "Vzz_axis": "along c (towards a neighbouring V)", "isotope": "51V", "quadrupole_coupling_size_MHz": 6.37, "highest_NQR_line_MHz": 1.3}, "V4": {"Vzz_1e21_V_per_m2": 0.97, "asymmetry": 0.85, "Vzz_axis": "along c (towards a neighbouring V)", "isotope": "51V", "quadrupole_coupling_size_MHz": 1.23, "highest_NQR_line_MHz": 0.242}, "V5": {"Vzz_1e21_V_per_m2": 3.48, "asymmetry": 0.35, "Vzz_axis": "along a (towards a neighbouring V)", "isotope": "51V", "quadrupole_coupling_size_MHz": 4.38, "highest_NQR_line_MHz": 0.927}, "Mn": {"Vzz_1e21_V_per_m2": -0.33, "asymmetry": 0.43, "isotope": "55Mn", "quadrupole_coupling_size_MHz": 2.65, "highest_NQR_line_MHz": 0.768}, "Si1": {"Vzz_1e21_V_per_m2": -0.11, "asymmetry": 0.33}, "Si2": {"Vzz_1e21_V_per_m2": -0.02}}}, "ground_state": {"method": "r²SCAN", "program": "dft", "energy_above_hull_meV_per_atom": 14, "magnetic_order": "ferrimagnetic"}, "notes_on_the_results": {"notes": ["By Löwdin's projections, V2's d orbitals hold 4.08 electrons, and dxy + dx²−y² − (dxz + dyz)/2 − dz² is −0.13, with z along the axis of Vzz; V3's d orbitals hold 4.08 electrons, and dxy + dx²−y² − (dxz + dyz)/2 − dz² is −0.25, with z along the axis of Vzz; V5's d orbitals hold 4.07 electrons, and dxy + dx²−y² − (dxz + dyz)/2 − dz² is −0.17, with z along the axis of Vzz. These counts move charge from anions to cations, so they compare only between sites with like neighbours, and to about 0.03 electron. A positive imbalance makes Vzz more positive, but uneven p orbitals, which aren't counted, often outweigh it.", "At Mn, Si1 and Si2, a coarser mesh of k-points may change the gradient by up to a quarter, or by 0.04 × 10²¹ V/m² where it is small.", "At Si2 the asymmetry comes out as 0.08. Only Vzz is given as a value, and it shows only that the gradient is near zero, since in a metal so small a one may be mostly the k-mesh's noise.", "Where the asymmetry is near 1, Vzz's sign and axis say little."]}, "run_times": {"this_property": ["r²SCAN single point with electric field gradients, 2 runs (16 atoms, spin-polarised): 75 s (448 k-points) and 2.3 min (900 k-points) on 16 vCPUs (AMD EPYC).", "r²SCAN single point (16 atoms, 448 k-points, spin-polarised): 1.7 min on 16 vCPUs (AMD EPYC).", "Together these used 84 vCPU-minutes."]}}